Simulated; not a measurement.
{"formula": "ScRh3Ga2", "space_group": "P-3m1", "property": "surface energy and work function", "of": {"face": "(1 1 -2 0)", "termination": "ScRh3Ga2, with ScRh3Ga2 at 2.17 Å beneath it as cut"}, "method": {"name": "r²SCAN on a slab", "program": "dft", "known_error": "In our r²SCAN tests, work functions were 0.2 eV too low on average and up to 0.7 (37 faces of 16 crystals), and five elements' mean surface energies within 21% of measurement; compounds' are untested."}, "notes": ["The surface stress is rough: in our test on one face of a metal, it went from 0.8 to 1.9 N/m with the mesh and the thickness.", "The cut breaks 20.1 Rh–Ga (2.61 to 2.67 Å), 10.1 Rh–Rh (3.01 Å), 10.1 Sc–Ga (3.03 Å) and 10.1 Sc–Rh (2.69 Å) bonds per nm², for the two new faces together.", "The slab is bare and stoichiometric. A learned potential (PET-OMat) chose its cut and starting positions, from which r²SCAN relaxed it. A reconstruction may have been missed, and no other thickness was tried."], "caution": "The crystal's structure or ground state is in some doubt; see the notes after the results.", "values": {"surface_energy_J_per_m2": 1.67, "work_function_eV": 4.47, "tensile_surface_stress_averaged_over_directions_N_per_m": 3.7, "outer_atoms_move_out_from_slab_middle_A": {"Sc": 0.14, "Rh": {"least": -0.2, "greatest": -0.08}, "Ga": 0.09}}, "structure": {"cell": {"a": 4.339, "c": 5.285}, "sites": [["Sc", "1a", 0, 0, 0], ["Rh", "1b", 0, 0, 0.5], ["Rh", "2d", "1/3", "2/3", 0.1849], ["Ga", "2d", "1/3", "2/3", 0.6763]], "relaxed_in": "r²SCAN", "starting_structure": "a guess, made by putting other elements into another crystal's structure, and relaxing or resizing it with learned potentials", "slab": {"atoms": 30, "thickness_A": 10.8, "surface_cell": {"a": 5.29, "b": 7.51, "gamma": 90.0}}}, "ground_state": {"method": "r²SCAN", "program": "dft", "energy_above_hull_meV_per_atom": 3, "magnetic_order": "none"}, "notes_on_the_results": {"notes": ["The remaining notes are on the crystal's structure and ground state.", "Learned potentials relaxed some other structures of this formula and put them higher, and DFT didn't calculate them, so one may still be lower."]}, "run_times": {"this_property": ["The learned potential PET-OMat, first guess at the structure, which DFT may not use (6 atoms): 10 s on 4 vCPUs (AMD EPYC).", "The learned potential PET-OMat, screening and relaxations of candidate slabs, 4 runs (at most 112 atoms): from 25 s (1 face) to 1.9 min (14 faces) on 16 vCPUs, summing to 3.4 min.", "r²SCAN relaxation in a fixed cell, 5 runs (cell with vacuum): from 13 s (18 atoms, 81 k-points, 7 steps) to 44 s (36 atoms, 45 k-points, 6 steps) on 16 vCPUs (AMD EPYC), summing to 2.6 min.", "r²SCAN single point, 6 runs: from 13 s (18 atoms, 169 k-points, cell with vacuum) to 73 s (36 atoms, 104 k-points, cell with vacuum) on 16 vCPUs, summing to 3.6 min.", "r²SCAN single point, 3 runs (6 atoms): from 14 s (13×13×13 k-mesh) to 2.3 min (2,640 k-points) on 4 vCPUs, summing to 4.2 min.", "Together these used 2.9 vCPU-hours.", "These runs were for 5 cuts of its faces together."]}}